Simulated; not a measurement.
{"formula": "Na5NpO4", "space_group": "C2/m", "property": "relaxed structure and formation energy", "method": {"name": "r²SCAN+U (U = 1 eV on Np)", "program": "dft", "known_error": "On 18 oxides and halides of Np and Pu in our tests, each left out of the fit of its elements' energies, it missed measured formation enthalpies by 0.04 eV per atom on average, but, partly against estimated enthalpies, it put some halides 0.05 to 0.27 too low."}, "notes": ["A learned potential took the relaxation's first steps, and DFT finished it. No distortion of lower symmetry was looked for, except any that an order of spins or orbitals brings, so the crystal may be unstable against one.", "The values with spin–orbit coupling rest on a further run, with no atom moved and the spins started along c. All the others leave it out.", "The hull is built from a list of measured and predicted phases of these elements, in the same method. Most of those were relaxed by a learned potential and then loosely by DFT, which in a few left the potential's cell as it was.", "The energies of the metals with a U, and of O₂, F₂ and Cl₂, each have a shift that is fitted to measured formation enthalpies.", "A label such as Na1 counts that element's sites, in the structure's order.", "The formation energy is relative to bcc Na, Np's fitted energy and O₂'s fitted energy.", "Our list of phases has no other structure of this formula, so none was compared.", "The moments on neptunium are the spins alone, without the orbital moment, which opposes the spin and is usually as large or larger. The real moments on neptunium, and their order, may be quite different, or they may vanish.", "Neptunium has no stable isotope, so this crystal is radioactive.", "Its gap is called direct or indirect in the zone of the magnetic cell, which is twice as large as the crystal's primitive cell and folds its bands.", "The formation energy isn't corrected for spin–orbit coupling.", "In our tests on NpO₂ and PuO₂, the gap in r²SCAN+U was 0.9 to 1.4 eV too narrow (against the measured gaps in McCleskey et al., J. Appl. Phys. 113, 013515, 2013).", "r²SCAN+U can choose the wrong magnetic order, or give one to a crystal that really has none."], "caution": "Some of these results are doubtful; see the notes after them.", "values": {"formation_energy_eV_per_atom": -2.003, "energy_above_hull_meV_per_atom": 37, "band_gap_eV": 0.72, "gap_is_direct": false, "least_direct_gap_eV": 0.77, "density_g_per_cm3": 4.07, "volume_Å3_per_atom": 16.98, "magnetic_order": "antiferromagnetic", "kind_of_order_is_decided_in_this_method": true, "net_moment_μB_per_formula_unit": 0.0, "band_gap_with_spin_orbit_eV": 0.73, "dimensions_of_bonding": 3, "is_polar": false, "nearest_neighbours_Å": {"Np–O": 2.18, "Na–O": 2.31}, "neighbours": {"Na1": "4 O at 2.55 Å [NaO₄ square, angles 86 to 94°]", "Na2": "4 O (2 at 2.32, 1 at 2.39 and 1 at 2.47 Å) [NaO₄, with angles of 84, 98, 99 and 176°]", "Na3": "3 O (2 at 2.31 and 1 at 2.36 Å) [NaO₃, with angles of 86 and 98°]", "Np": "6 O (2 at 2.18 and 4 at 2.34 Å) [NpO₆ octahedron, angles 84 to 96°]", "O1": "1 Np at 2.18 Å and 5 Na (2 at 2.31, 2 at 2.32 and 1 at 2.39 Å)", "O2": "2 Np at 2.34 Å and 4 Na (1 at 2.36, 1 at 2.47 and 2 at 2.55 Å)"}, "shortest_distances_of_other_pairs_Å": {"Na–Na": 3.0, "Na–Np": 3.3, "Np–Np": 3.49}, "lowest_mixture_of_other_formulas": [{"formula": "Na5NpO5", "space_group": "C2/m", "share_of_atoms": 0.55, "formation_energy_eV_per_atom": -2.25, "structure_is_from": "OQMD"}, {"formula": "Na2NpO3", "space_group": "C2/m", "share_of_atoms": 0.3, "formation_energy_eV_per_atom": -2.675, "structure_is_from": "Alexandria"}, {"formula": "Na", "share_of_atoms": 0.15}], "energy_above_that_mixture_meV_per_atom": 37}, "structure": {"cell": {"a": 14.421, "b": 3.495, "c": 6.839, "beta": 99.77}, "sites": [["Na", "2a", 0, 0, 0], ["Na", "4i", 0.3216, 0, 0.6349], ["Na", "4i", 0.3396, 0, 0.2048], ["Np", "2c", 0, 0, 0.5], ["O", "4i", 0.1531, 0, 0.5729], ["O", "4i", 0.4945, 0, 0.7263]], "relaxed_in": "r²SCAN+U (U = 1 eV on Np)", "before_relaxation": {"source": "a calculated one from the Alexandria database", "space_group": "C2/m", "cell": {"a": 14.451, "b": 3.491, "c": 6.931, "beta": 100.51}, "sites": [["Na", "2a", 0, 0, 0], ["Na", "4i", 0.3246, 0, 0.6479], ["Na", "4i", 0.3361, 0, 0.1926], ["Np", "2c", 0, 0, 0.5], ["O", "4i", 0.1468, 0, 0.5637], ["O", "4i", 0.4967, 0, 0.716]]}}, "notes_on_the_results": {"notes": ["Through its 4 O, Na1 shares edges with 2 Na and 2 Np, and corners with 8 Na (Na–O–Na 87 to 95°) and 4 Np. Through its 4 O, Na2 shares edges with 3 Na and 2 Np, and corners with 9 Na (Na–O–Na 87 to 177°) and 1 Np. Through its 3 O, Na3 shares edges with 1 Na and 2 Np, and corners with 9 Na (Na–O–Na 87 to 177°). Through its 6 O, Np shares edges with 10 Na and 2 Np, and corners with 6 Na.", "Occupations of the f shells' natural orbitals, out of 1 for each spin, with U = 1 eV on Np: Np, majority 1.00, 0.99 × 2, 0.20, 0.12, 0.11, 0.00 and minority 0.14, 0.10, 0.09, 0.04 × 2, 0.03, 0.00. These 5f orbitals are found without spin–orbit coupling, which would mix them, so the real states are combinations of them.", "The electrons with a U may settle in several states, and this is the lowest that a search found in this cell."]}, "run_times": {"relaxation_and_ground_state": ["The learned potential PET-OMat, first guess at the structure, which DFT may not use (10 atoms): 7 s on 4 vCPUs (AMD EPYC).", "r²SCAN+U single point, 5 runs: from 19 s to 97 s (both of those: 20 atoms, 18 k-points, spin-polarised, light settings) on 4 vCPUs (Intel Xeon), summing to 4.6 min.", "r²SCAN+U single point, 12 runs (spin-polarised): from 36 s (20 atoms, 144 k-points, light settings) to 3.9 min (40 atoms, 72 k-points, light settings) on 16 vCPUs (Intel Xeon), summing to 23 min.", "r²SCAN+U search for the lowest filling of the orbitals, 2 runs (spin-polarised, light settings): 80 s (10 atoms, 25 k-points) and 1.7 min (20 atoms, 8 k-points) on 4 vCPUs (Intel Xeon).", "r²SCAN+U relaxation (10 atoms, 270 k-points, spin-polarised, 9 steps): 2.8 min on 16 vCPUs (Intel Xeon).", "r²SCAN+U single point with band energies, 3 runs (20 atoms, spin-polarised): from 36 s (48 k-points, bands at 12 k-points) to 1.9 min (120 k-points, bands at 204 k-points) on 16 vCPUs (Intel Xeon), summing to 3.8 min.", "r²SCAN+U+SOC single point with band energies (20 atoms, 48 k-points, bands at 12 k-points): 4.6 min on 16 vCPUs (AMD EPYC).", "Together these used 9.6 vCPU-hours."]}}